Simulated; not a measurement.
{"formula": "Tl3VSe4", "space_group": "I-43m", "property": "point defect", "of": {"defect": "Tl on Se's site"}, "method": {"name": "DD-RSH-CAM supercell at one k-point, with the atoms held where r²SCAN+rVV10 left them after a search in PBEsol, and corrected for its size", "program": "VASP 6.6.1, with our DFT code for the band gap and the permittivities, and pydefect 0.10.1 for the correction"}, "notes": ["Charges from +3 to −3 were calculated, in a supercell of 48 atoms whose images lie 10.9 Å apart. There, at one mean-value k-point, away from Γ, VASP relaxed 28 defect structures with PBEsol, and then, with r²SCAN+rVV10, the best at each charge that the defect held. A relaxation stops, often at its first step in the second functional, once it is predicted to gain under 4 meV more in the first or 8 meV in the second, and that gain is counted. One that runs out of steps may have up to 50 meV left. The size correction (after Kumagai and Oba) uses a static permittivity of 21.", "Each charge's spin was chosen at a k-point that splits degenerate levels, and in PBEsol unless another came close there, so a higher one may be the true one. Only the nearest neighbours are listed, so longer bonds may be left out.", "The remaining notes are on the crystal's structure and ground state.", "The gap in r²SCAN+rVV10 is typically 20 to 30% too narrow, by our tests."], "caution": "Some of these results are doubtful; see the notes after them.", "structure": {"cell": {"a": 7.729}, "sites": [["Tl", "6b", 0, 0.5, 0.5], ["V", "2a", 0, 0, 0], ["Se", "8c", 0.1703, 0.1703, 0.1703]], "relaxed_in": "r²SCAN+rVV10", "starting_structure": "a calculated one from the Materials Project"}, "values": {"host_band_gap_eV": 2.59, "stable_charges": null, "transition_levels": [{"charges": "+2/+1", "above_valence_band_eV": null, "below_conduction_band_eV": null}, {"charges": "+1/-2", "above_valence_band_eV": null, "below_conduction_band_eV": null}]}, "ground_state": {"method": "r²SCAN+rVV10", "program": "our DFT code", "energy_above_hull_meV_per_atom": 0, "magnetic_order": "none"}, "notes_on_the_results": {"notes": ["VASP then ran DD-RSH-CAM on six of the defect's structures and on the perfect cell, with the atoms held. Those are the states that were stable in r²SCAN or might become so, and the hybrid hasn't tested any other charge. The valence-band top is the perfect cell's highest level, moved by r²SCAN's step from its k-point to the true top, and the gap of 2.6 eV is DD-RSH-CAM's by our DFT code. These values leave out spin–orbit coupling, which narrows the ground state's gap by 0.02 eV. DD-RSH-CAM's share of exact exchange falls from 100% at short range to 12% at long range, which is the inverse of the crystal's electronic permittivity, and is half way between at 0.4 Å. Where a band edge is made of d levels whose shell isn't full, DD-RSH-CAM's gap can be far too wide: by 1 to 3 eV in the monoxides from MnO to NiO (Liu et al., 2020, J. Phys.: Condens. Matter 32, 015502). In our tests it is 0.7 eV too wide in TiO₂, whose shell is empty, and in LiCoO₂, whose cobalt has no moment, it is 6.5 eV where HSE06 gives 4.2.", "A carrier that is widely spread in r²SCAN isn't shown to be localised in the hybrid. In so small a cell its exchange with itself and the size correction then make its level too deep, so that isn't settled.", "As the Fermi level rises through the gap, the defect's charge seems to go from +2 to +1, then −2. (+2/+1) isn't settled, and came out 0.37 eV above the valence-band top and 2.22 eV below the conduction-band bottom. (+1/−2) isn't settled, and came out 1.39 eV above the valence-band top and 1.20 eV below the conduction-band bottom. It takes more than one electron at once (negative U), and there the charge 0 lies 0.75 eV higher and −1 lies 1.08 eV higher.", "Counting from the valence-band top, the study from r²SCAN+rVV10's energies, in HSE06's gap of 2.3 eV, has (+2/+1) at 1.08 eV; (+1/0) at 2.04 eV; (0/−2) at 2.11 eV. That puts (+2/+1) 1.22 eV, (+1/0) 0.26 eV and (0/−2) 0.19 eV below HSE06's conduction-band bottom. Not all of that study's levels are settled.", "At a charge of −2, with one unpaired electron and 78% of the atoms' spin on four V, it has 1 V at 2.86 Å and 3 Tl at 3.18 to 3.23 Å, where Se had 1 V at 2.28 Å and 3 Tl at 3.16 Å, and lies 0.4 Å off the site. At a charge of +1, with two unpaired electrons and 70% of the atoms' spin on six V, it has 3 Se at 3.07 to 3.23 Å, 1 V at 3.14 Å and 3 Tl at 3.50 to 3.52 Å, where Se had 1 V at 2.28 Å and 3 Tl at 3.16 Å, and lies 1.0 Å off the site, and one V atom has moved 1.8 Å away from the defect's site. At a charge of +2, with one unpaired electron and 69% of the atoms' spin on six V, it has 3 Se at 3.04 to 3.30 Å, 1 V at 3.21 Å and 3 Tl at 3.46 to 3.53 Å, where Se had 1 V at 2.28 Å and 3 Tl at 3.16 Å, and lies 0.9 Å off the site, and one V atom has moved 1.8 Å away from the defect's site.", "At a charge of −2, DD-RSH-CAM leaves a force of 1.4 eV/Å, net of any in the perfect cell, on an atom, so that state might gain up to some tenths of an eV by relaxing.", "At a charge of 0 at least one starting structure didn't settle, or rearranged the whole cell, and is left out. At a charge of +2, +1 and −2 the host's own atoms have taken moments in the hybrid, which the runs without spin lack. That can make it far too stable, so these levels and energies can't be trusted."], "on_the_method": {"known_error": "This sort of defect wasn't checked systematically, but donors' levels deeper than 0.1 eV were 0.4 eV from measured ones on average, and anion vacancies' 0.2 eV."}}, "run_times": {"this_property": ["Our DFT code, r²SCAN DFPT permittivity and Born charges with their ground state (8 atoms, 4×4×4 k-mesh, further k-points of its own for the field's response): 50 s on 4 vCPUs (AMD EPYC).", "Our DFT code, RPA@r²SCAN dielectric matrix at one q-point with its ground state (8 atoms, 2 k-points, 963 empty bands, 150 eV screening cutoff): 10 s on 16 vCPUs (AMD EPYC).", "Our DFT code, DD-RSH-CAM single point (8 atoms, 4×4×4 k-mesh): 40 s on 16 vCPUs (Intel Xeon).", "Our DFT code, r²SCAN single point, 2 runs (8 atoms): 6 s (4×4×4 k-mesh) and 10 s (6×6×6 k-mesh) on 4 vCPUs (AMD EPYC).", "Our DFT code, r²SCAN single point with band energies, 2 runs (8 atoms, 4×4×4 k-mesh): 10 s (bands at 19 k-points) and 11 s (bands at 7 k-points) on 4 vCPUs (AMD EPYC).", "Our DFT code, HSE06 single point (8 atoms, 4×4×4 k-mesh): 25 s on 16 vCPUs (Intel Xeon).", "Our DFT code, r²SCAN single point with band energies (8 atoms, 5×5×5 k-mesh, bands at 4 k-points): 14 s on 4 vCPUs (Intel Xeon).", "Our DFT code, r²SCAN DFPT Γ-point phonons, permittivity and Born charges with their ground state (8 atoms, 4×4×4 k-mesh, further k-points of its own for the field's response): 1.7 min on 4 vCPUs (Intel Xeon).", "pydefect, finite-size charge corrections, 36 runs: 1 to 3 s each on 4 vCPUs, summing to 63 s.", "Its runs, timed or not, include those on the perfect crystal, and the semilocal search for the defect's structures."]}}